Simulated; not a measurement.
{"formula": "La3BiO7", "space_group": "Cmcm", "property": "Seebeck coefficient against doping and temperature", "of": {"carriers": "holes"}, "method": {"name": "Boltzmann equation at a constant relaxation time, on HSE06's bands with spin–orbit coupling, as our own script fitted them to its levels and r²SCAN's", "program": "The DFT code and BoltzTraP2 26.3.1", "known_error": "In our only tests with gaps over 1 eV in r²SCAN, on three oxides and TiCoSb, whose gaps reach 2.2 eV, it fell short of all 14 measured coefficients, typically by a third."}, "notes": ["BoltzTraP2 interpolated the bands from 130 k-points that symmetry leaves distinct, and misses further points near the edges by about 1 meV.", "Each mass is that of one parabolic band with as many holes and the same conductivity or Seebeck coefficient.", "The values without an axis are for grains of all orientations side by side.", "While one sign of carrier conducts, the coefficient depends on how the relaxation time changes with energy, and not on its length. The second set of values has scattering in proportion to the density of states, which in doped crystals missed measurements by more, nearly always falling short, and sometimes had the wrong sign.", "The highest power factor is sought among the dopings of 10¹⁷ to 10²¹ per cm³ that give the coefficient the carriers' own sign, and leave the Fermi level within 0.5 eV of the gap.", "Doping only moves the Fermi level in the static crystal's bands, which is crude at 10²¹ per cm³. Phonon drag and polarons are left out, and whether the crystal can be so doped or so heated isn't calculated.", "The remaining notes are on the crystal's structure and ground state.", "The gap in r²SCAN is typically 20 to 30% too narrow, by our tests."], "values": {"net_doping_per_cm3": [1e+18, 1e+19, 1e+20, 1e+21], "seebeck_coefficient_microvolt_per_K": {"300 K": [612, 414, 225, 84], "600 K": [713, 514, 319, 141], "900 K": [764, 566, 369, 179]}, "seebeck_coefficient_with_scattering_by_density_of_states_microvolt_per_K": {"300 K": [548, 350, 164, 32], "600 K": [641, 443, 248, 75], "900 K": [697, 499, 302, 114]}, "seebeck_coefficient_by_axis_microvolt_per_K": {"a": {"300 K": [625, 427, 239, 104], "600 K": [738, 540, 344, 165], "900 K": [785, 587, 389, 197]}, "b": {"300 K": [608, 410, 220, 72], "600 K": [696, 498, 302, 118], "900 K": [741, 543, 345, 153]}, "c": {"300 K": [594, 396, 206, 74], "600 K": [707, 510, 316, 156], "900 K": [789, 592, 396, 219]}}, "conductivity_over_relaxation_time_1e18_per_ohm_m_s": {"300 K": [0.013, 0.13, 1.3, 11], "600 K": [0.011, 0.11, 1.0, 8.9], "900 K": [0.0081, 0.081, 0.8, 7.0]}, "conductivity_over_relaxation_time_by_axis_1e18_per_ohm_m_s": {"a": {"300 K": [0.012, 0.12, 1.2, 12], "600 K": [0.012, 0.12, 1.2, 11], "900 K": [0.01, 0.1, 1.0, 9.4]}, "b": {"300 K": [0.022, 0.22, 2.2, 17], "600 K": [0.017, 0.17, 1.6, 13], "900 K": [0.012, 0.12, 1.2, 9.5]}, "c": {"300 K": [0.0041, 0.04, 0.38, 2.6], "600 K": [0.0029, 0.029, 0.28, 2.3], "900 K": [0.0023, 0.023, 0.23, 2.1]}}, "fermi_level_below_the_valence_band_top_eV": {"300 K": [-0.12, -0.06, 0.01, 0.12], "600 K": [-0.3, -0.18, -0.06, 0.09], "900 K": [-0.52, -0.34, -0.16, 0.04]}, "conductivity_mass_in_electron_masses": {"300 K": [2.2, 2.2, 2.2, 2.6], "600 K": [2.7, 2.7, 2.7, 3.2], "900 K": [3.5, 3.5, 3.5, 4.0]}, "seebeck_mass_in_electron_masses": {"300 K": [2.5, 2.5, 2.6, 3.0], "600 K": [2.7, 2.7, 2.8, 2.8], "900 K": [2.7, 2.7, 2.7, 2.7]}, "highest_power_factor_over_relaxation_time_1e10_W_per_m_K2_s": {"300 K": 8.0, "600 K": 18, "900 K": 22}, "doping_at_that_power_factor_per_cm3": {"300 K": 5e+20, "600 K": 7e+20, "900 K": 1e+21}, "seebeck_coefficient_at_that_power_factor_microvolt_per_K": {"300 K": 120, "600 K": 163, "900 K": 182}, "gap_of_these_bands_eV": 2.85}, "structure": {"cell": {"a": 11.244, "b": 7.741, "c": 7.941}, "sites": [["La", "4a", 0, 0, 0], ["La", "8g", 0.229, 0.2903, 0.25], ["Bi", "4b", 0, 0.5, 0], ["O", "4c", 0, 0.4086, 0.25], ["O", "8g", 0.1312, 0.021, 0.25], ["O", "16h", 0.1284, 0.3075, 0.535]], "relaxed_in": "r²SCAN", "starting_structure": "a guess, made by putting other elements into another crystal's structure, and relaxing or resizing it with learned potentials"}, "ground_state": {"method": "r²SCAN", "program": "dft", "energy_above_hull_meV_per_atom": 10, "magnetic_order": "none"}, "notes_on_the_results": {"notes": ["The bands are r²SCAN's, corrected by a fit to HSE06's own levels at 38 k-points. Near the edges the fit misses a point that is left out of it by about 6 meV, on average.", "The bands have a gap of 2.85 eV, against a gap of 1.94 eV in r²SCAN with spin–orbit coupling. HSE06 places f bands only roughly, so these results would be unreliable if the narrow f bands of La lay near a band edge, which this calculation doesn't tell.", "Within 0.3 eV of their top, the valence bands have maxima at the zone-boundary point k = (1, 0, 0) (one valley) and at the zone-boundary point k = (1, 0, 0.5) (one valley, 0.08 eV lower). Here k is in the reciprocal axes of the conventional cell. Valleys with a barrier of under 15 meV between them count as one.", "The remaining notes are on the crystal's structure and ground state.", "The crystal lies 10 meV per atom above another structure of this formula, one from Alexandria in space group Cmcm too but with its atoms arranged differently."]}, "run_times": {"this_property": ["r²SCAN+SOC single point with band energies, 6 runs (22 atoms, 36 k-points): from 21 s (bands at 8 k-points) to 63 s (bands at 32 k-points) on 16 vCPUs (Intel Xeon), summing to 4.4 min.", "Gaussian-process model of a hybrid's correction to the bands, 3 runs: 1 to 2 s each on 4 vCPUs (AMD EPYC), summing to 5 s.", "HSE06+SOC single point with band energies, 5 runs (22 atoms, 3×3×3 k-mesh, bands at 6 k-points, light settings): 67 s to 3.2 min each on 32 vCPUs, summing to 10 min.", "BoltzTraP2, band interpolation and Boltzmann transport (22 atoms, 18 bands, 130 irreducible k-points): 5 s on 4 vCPUs (AMD EPYC).", "BoltzTraP2, band interpolation and search for valleys (22 atoms, 18 bands, 130 irreducible k-points): 3 s on 4 vCPUs (AMD EPYC).", "Together these used 6.6 vCPU-hours."]}}